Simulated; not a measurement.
{"material": "amorphous Sc₀.₈Al₀.₂O₁.₅ on 4H-SiC", "family": "amorphous insulators on GaN and silicon carbide", "design": {"channel": "4H-SiC", "host": "Sc", "guest": "Al", "share": 0.2, "nitrogen": 0}, "what": "one cell of amorphous Sc₀.₈Al₀.₂O₁.₅", "formula": "Al9Sc35O66", "method": "Quenched from the melt with the learned potential PET-MAD, which also gave the vibrations, and relaxed with its cell in r²SCAN (our DFT code). The gap with vibrations is from one snapshot, so its difference from the gap at rest is noisy. A gap is at Γ. It passes over one filled level for every 20 anions, and up to as many empty ones that are spread over fewer than ten atoms. Our DFT code is version 0.2.0, and VASP is version 6.6.1, in our patched build r10. PET-MAD gives forces in two ways, as the gradient of its energy and by a quicker direct prediction, which needn't agree with it. This cell was quenched with the gradient, and the glasses in the method's own check against measurements with the direct forces. The optical permittivity is from r²SCAN in VASP.", "check_against_measurements": {"summary": "Barriers for holes were compared with 18 photoemission values from three groups, mostly of simple oxides on GaN. A change of insulator within one group's values was 0.63 eV off, against 1.03 eV for predicting no change, but among the metal oxides alone it was hardly better than predicting no change. Barriers for electrons failed the same check (1.6 eV off, no better than no change), and oxynitrides, the interface's own dipole and the other properties are unchecked.", "properties": {"barrier for holes": {"bar": "missed, with an error in a change of 0.63 eV, where 0.5 was allowed and predicting no change gives 1.03", "least_change_taken_as_resolved": "0.65 eV"}}, "failed": {"barrier for electrons": "an error in a change of 1.63 eV, against a bar of 0.50 and 1.60 for predicting no change"}}, "known_limit": "Against 12 measured cases on GaN and SiC, ten of this method's conduction edges were within about 0.8 eV, as often high as low. MgO's was about 3 eV too low, and that of an oxide of Al and Ti 1.5 eV too high. So a change in the barrier for electrons between insulators was no better than predicting none.", "caveats": ["By our own rule, a cell is partly crystallised if its cations' strongest Bragg peak is over half a perfect crystal's. Glassy ones have 0.15 to 0.4 of it, and some lie between.", "The hybrid's gaps of these glasses can miss those of real films by about 2 eV either way. Silica's is 9.9 eV against a measured 8.9 (Afanas'ev and Stesmans, 2000), and MgO's barriers on GaN are 2.3 eV for holes and 0.1 for electrons, against a measured 1.2 and 2.8 (Supardan and colleagues, 2019)."], "quench_ps": 13.8, "partly_crystallised": false, "density_g_cm3": 3.597, "optical_permittivity_zz": 3.962, "gap_ev": {"r2scan": 4.465, "hse06": 5.703, "dielectric_dependent_pbe0": 6.486, "dielectric_dependent_pbe0_with_vibrations": 6.068}, "cations": {"Al": {"anions_around": 4.444, "median_bond_angstrom": 1.788}, "Sc": {"anions_around": 5.943, "median_bond_angstrom": 2.11}}, "largest_force_left_ev_angstrom": 0.056, "structure_from_learned_potential": {"lattice_angstrom": [[11.011, 0.0, 0.0], [0.0, 11.011, 0.0], [0.0, 0.0, 11.011]], "sites_fractional": [["O", 0.0804, 0.3408, 0.0334], ["Sc", 0.3891, 0.0168, 0.2], ["O", 0.4322, 0.6504, 0.2876], ["O", 0.1316, 0.7697, 0.8543], ["O", 0.9099, 0.1547, 0.2711], ["Sc", 0.712, 0.2597, 0.3472], ["Sc", 0.1804, 0.4681, 0.3548], ["Sc", 0.2946, 0.6645, 0.8758], ["Sc", 0.2166, 0.8126, 0.6587], ["O", 0.6376, 0.6492, 0.0075], ["Sc", 0.4974, 0.5138, 0.4033], ["O", 0.5962, 0.1793, 0.5024], ["O", 0.7376, 0.3826, 0.672], ["O", 0.0011, 0.0272, 0.4476], ["O", 0.4797, 0.9227, 0.5821], ["O", 0.8477, 0.8787, 0.883], ["Sc", 0.8424, 0.4726, 0.7992], ["O", 0.6024, 0.8484, 0.8357], ["Sc", 0.6126, 0.9937, 0.4408], ["O", 0.0254, 0.8146, 0.6363], ["Al", 0.2142, 0.2069, 0.2786], ["Sc", 0.9455, 0.2852, 0.1531], ["Sc", 0.3385, 0.5053, 0.6326], ["O", 0.3666, 0.2249, 0.2455], ["O", 0.2149, 0.3765, 0.6793], ["O", 0.3925, 0.1778, 0.6224], ["O", 0.3812, 0.725, 0.029], ["Sc", 0.0381, 0.6344, 0.5431], ["O", 0.2407, 0.8476, 0.4847], ["O", 0.3409, 0.3201, 0.034], ["Sc", 0.9979, 0.7104, 0.2579], ["Al", 0.8794, 0.0161, 0.9985], ["O", 0.1202, 0.7436, 0.1082], ["O", 0.2107, 0.1668, 0.4364], ["O", 0.1822, 0.1912, 0.8491], ["Sc", 0.2047, 0.1889, 0.6552], ["O", 0.7916, 0.365, 0.2039], ["Al", 0.6545, 0.5082, 0.6166], ["O", 0.8784, 0.6193, 0.8979], ["O", 0.6709, 0.5728, 0.4739], ["Al", 0.3937, 0.0201, 0.6765], ["O", 0.4292, 0.0321, 0.3777], ["O", 0.7046, 0.655, 0.2357], ["O", 0.5157, 0.3068, 0.848], ["Sc", 0.4048, 0.8036, 0.4166], ["Sc", 0.1648, 0.9696, 0.382], ["Al", 0.0425, 0.2471, 0.9096], ["Al", 0.0588, 0.4002, 0.6458], ["O", 0.4535, 0.0499, 0.8229], ["O", 0.095, 0.3106, 0.278], ["O", 0.5396, 0.4524, 0.0953], ["Sc", 0.6633, 0.2369, 0.929], ["O", 0.2059, 0.6317, 0.6343], ["Sc", 0.5454, 0.4886, 0.92], ["Sc", 0.4439, 0.8948, 0.9314], ["O", 0.8942, 0.0291, 0.6978], ["O", 0.516, 0.4284, 0.5923], ["O", 0.1826, 0.5406, 0.9486], ["Sc", 0.0362, 0.6423, 0.9799], ["O", 0.6679, 0.6114, 0.7408], ["O", 0.3177, 0.0095, 0.0199], ["O", 0.5428, 0.3478, 0.3197], ["O", 0.373, 0.8073, 0.7748], ["Sc", 0.3528, 0.1742, 0.9245], ["Al", 0.9003, 0.9937, 0.2897], ["O", 0.0345, 0.2376, 0.6086], ["O", 0.3338, 0.4371, 0.4445], ["O", 0.8345, 0.2477, 0.4837], ["O", 0.7287, 0.4122, 0.9409], ["O", 0.2325, 0.0031, 0.6826], ["Sc", 0.728, 0.7296, 0.3969], ["O", 0.7238, 0.0606, 0.955], ["Al", 0.2178, 0.42, 0.0471], ["Sc", 0.2764, 0.6771, 0.1851], ["O", 0.8295, 0.9637, 0.1422], ["O", 0.0368, 0.9799, 0.973], ["Sc", 0.0132, 0.9016, 0.8062], ["O", 0.5301, 0.9096, 0.1072], ["O", 0.1908, 0.0666, 0.215], ["O", 0.0311, 0.8977, 0.2581], ["Sc", 0.7231, 0.9815, 0.7737], ["Sc", 0.5521, 0.7268, 0.1635], ["O", 0.5473, 0.1875, 0.0752], ["O", 0.6947, 0.1633, 0.7491], ["Sc", 0.5602, 0.2638, 0.6695], ["O", 0.9683, 0.5318, 0.6777], ["Sc", 0.7339, 0.7244, 0.8788], ["O", 0.9205, 0.1792, 0.9969], ["O", 0.4486, 0.6686, 0.5429], ["O", 0.5764, 0.831, 0.3517], ["O", 0.0579, 0.4475, 0.4868], ["O", 0.9577, 0.326, 0.7959], ["Sc", 0.6583, 0.0349, 0.126], ["Sc", 0.8521, 0.2189, 0.6609], ["Sc", 0.538, 0.771, 0.673], ["Sc", 0.0044, 0.2179, 0.4279], ["O", 0.7134, 0.8695, 0.6119], ["Al", 0.4718, 0.3174, 0.1527], ["O", 0.1395, 0.645, 0.346], ["Sc", 0.1517, 0.9265, 0.0985], ["O", 0.4121, 0.5495, 0.8043], ["O", 0.6544, 0.1007, 0.2896], ["O", 0.2478, 0.495, 0.1833], ["Sc", 0.4294, 0.213, 0.4281], ["Sc", 0.7548, 0.523, 0.1138], ["O", 0.9328, 0.589, 0.1344], ["O", 0.7919, 0.9269, 0.3913], ["Sc", 0.893, 0.9085, 0.5477], ["O", 0.3001, 0.8615, 0.2464], ["O", 0.9112, 0.719, 0.4305]]}, "structure_after_r2scan": {"lattice_angstrom": [[11.072, -0.1, -0.033], [-0.1, 10.864, -0.038], [-0.033, -0.038, 11.026]], "sites_fractional": [["O", 0.0842, 0.3354, 0.0352], ["Sc", 0.3888, 0.0207, 0.1988], ["O", 0.4305, 0.6509, 0.2865], ["O", 0.1307, 0.7707, 0.8571], ["O", 0.915, 0.1547, 0.2698], ["Sc", 0.7107, 0.2656, 0.3495], ["Sc", 0.1822, 0.4685, 0.3572], ["Sc", 0.2934, 0.664, 0.8728], ["Sc", 0.2156, 0.8132, 0.6588], ["O", 0.6375, 0.6501, 0.0063], ["Sc", 0.4958, 0.5172, 0.4038], ["O", 0.595, 0.1828, 0.5029], ["O", 0.7371, 0.3826, 0.6696], ["O", 0.0026, 0.0262, 0.4466], ["O", 0.4808, 0.9244, 0.5828], ["O", 0.8481, 0.8811, 0.8812], ["Sc", 0.842, 0.4728, 0.7984], ["O", 0.6017, 0.8482, 0.8344], ["Sc", 0.614, 0.9966, 0.441], ["O", 0.0264, 0.8139, 0.6375], ["Al", 0.2142, 0.2081, 0.2792], ["Sc", 0.946, 0.2871, 0.1529], ["Sc", 0.3401, 0.505, 0.6321], ["O", 0.3657, 0.2267, 0.2454], ["O", 0.2153, 0.3765, 0.6805], ["O", 0.3921, 0.1789, 0.6223], ["O", 0.3805, 0.723, 0.0274], ["Sc", 0.0376, 0.6336, 0.541], ["O", 0.2415, 0.8495, 0.4855], ["O", 0.3443, 0.3225, 0.0333], ["Sc", 0.9968, 0.7066, 0.2578], ["Al", 0.8763, 0.0142, 0.9988], ["O", 0.1191, 0.7409, 0.1096], ["O", 0.2117, 0.167, 0.4363], ["O", 0.179, 0.1895, 0.848], ["Sc", 0.2044, 0.1879, 0.6527], ["O", 0.7904, 0.3631, 0.2041], ["Al", 0.6551, 0.5082, 0.6153], ["O", 0.8776, 0.621, 0.8989], ["O", 0.669, 0.5733, 0.4733], ["Al", 0.3941, 0.0203, 0.6769], ["O", 0.4309, 0.0323, 0.3765], ["O", 0.7063, 0.657, 0.234], ["O", 0.5153, 0.3061, 0.8492], ["Sc", 0.4035, 0.8073, 0.4147], ["Sc", 0.1638, 0.9688, 0.3804], ["Al", 0.0412, 0.2446, 0.9096], ["Al", 0.0603, 0.4001, 0.6485], ["O", 0.4542, 0.0522, 0.823], ["O", 0.0967, 0.3119, 0.2787], ["O", 0.5424, 0.4556, 0.0983], ["Sc", 0.6614, 0.234, 0.9298], ["O", 0.2065, 0.6302, 0.634], ["Sc", 0.5435, 0.488, 0.9212], ["Sc", 0.4463, 0.8957, 0.9311], ["O", 0.8945, 0.0296, 0.697], ["O", 0.5158, 0.4281, 0.5932], ["O", 0.1832, 0.5384, 0.9491], ["Sc", 0.0371, 0.6391, 0.9795], ["O", 0.6684, 0.6125, 0.7391], ["O", 0.3179, 0.0092, 0.0186], ["O", 0.5429, 0.3501, 0.3202], ["O", 0.3722, 0.8088, 0.7735], ["Sc", 0.3502, 0.1745, 0.9224], ["Al", 0.9011, 0.9927, 0.2889], ["O", 0.034, 0.235, 0.6104], ["O", 0.3353, 0.4316, 0.445], ["O", 0.8359, 0.2469, 0.4829], ["O", 0.727, 0.4121, 0.94], ["O", 0.2339, 0.0033, 0.6854], ["Sc", 0.7281, 0.7322, 0.3965], ["O", 0.7201, 0.0571, 0.9563], ["Al", 0.2199, 0.4186, 0.0481], ["Sc", 0.2769, 0.6778, 0.1814], ["O", 0.8279, 0.9619, 0.1424], ["O", 0.0345, 0.982, 0.9757], ["Sc", 0.0147, 0.9034, 0.8074], ["O", 0.5279, 0.909, 0.1091], ["O", 0.1922, 0.0662, 0.2147], ["O", 0.0295, 0.896, 0.2559], ["Sc", 0.7241, 0.981, 0.7717], ["Sc", 0.5528, 0.7246, 0.1627], ["O", 0.5468, 0.1867, 0.0787], ["O", 0.6954, 0.1633, 0.7501], ["Sc", 0.5607, 0.2632, 0.6708], ["O", 0.9691, 0.5314, 0.6774], ["Sc", 0.7334, 0.7249, 0.878], ["O", 0.916, 0.1797, 0.9953], ["O", 0.4459, 0.6673, 0.5402], ["O", 0.5766, 0.8314, 0.3528], ["O", 0.0591, 0.442, 0.4882], ["O", 0.9584, 0.3272, 0.7973], ["Sc", 0.6588, 0.0346, 0.1286], ["Sc", 0.8525, 0.2187, 0.6598], ["Sc", 0.5364, 0.7703, 0.6721], ["Sc", 0.0054, 0.222, 0.4283], ["O", 0.7131, 0.8678, 0.6103], ["Al", 0.4737, 0.3185, 0.1545], ["O", 0.1359, 0.6443, 0.3496], ["Sc", 0.1511, 0.9262, 0.0968], ["O", 0.4141, 0.552, 0.8033], ["O", 0.6579, 0.1027, 0.2918], ["O", 0.2478, 0.494, 0.1852], ["Sc", 0.4277, 0.2169, 0.4299], ["Sc", 0.7535, 0.5211, 0.1124], ["O", 0.9342, 0.5811, 0.1331], ["O", 0.7925, 0.9278, 0.3915], ["Sc", 0.8952, 0.9079, 0.5471], ["O", 0.2984, 0.8613, 0.2467], ["O", 0.9111, 0.7194, 0.4304]]}, "run_times": ["r²SCAN and HSE06 on the channel's crystal in our DFT code (8 atoms): 8 s on 16 vCPUs (Intel Xeon).", "melt and quench of the insulator on the channel with PET-MAD, 10 runs (280 atoms): 595 to 3,584 s each on 16 vCPUs (AMD EPYC, Intel Xeon).", "r²SCAN relaxation of the stack in our DFT code, 10 runs (376 atoms): 177 to 753 s each on 16 vCPUs (AMD EPYC, Intel Xeon).", "melt, quench and vibrations of the glass with PET-MAD, on its energy's gradient, 6 runs (110 atoms): 2,398 to 2,670 s each on 4 vCPUs (Intel Xeon).", "r²SCAN relaxation of the glass in our DFT code, 6 runs (110 atoms): 68 to 309 s each on 16 vCPUs (AMD EPYC, Intel Xeon).", "levels of the glass in our DFT code, once with HSE06 and twice with dielectric-dependent PBE0, 6 runs (110 atoms): 219 to 771 s each on 16 vCPUs (AMD EPYC, Intel Xeon)."]}